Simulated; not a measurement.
{"film": "amorphous In₂O₃", "defect": "one added H", "method": "Plane-wave PAW DFT in VASP 6.6.1, with the potentials In_d, Ga_d_GW, Zn, O and H, at 450 eV, in a periodic amorphous cell of about 72 metal atoms, made self-consistent at the one k-point (¼, ¼, ¼). Each run begins with a rough one in PBEsol, which in a charged cell gives a BRMIX warning, as it starts from neutral atoms. Every run is a single point at a structure that r²SCAN relaxed in our DFT code, in a cell that a learned potential had quenched. A defect's structure is a minimum from a search about one site. It needn't be the lowest there, nor its charge the stable one. The cell has one defect for about 100 O, and a uniform background cancels any charge. Its O are matched to the perfect film's by the least movement, which also names any vacant site, and a distance from the defect is from the nearest of that site and its H. r²SCAN and LAK are meta-GGAs, and HSE06 is a screened hybrid. A quadrupole coupling, as NMR sees it, is C_Q = eQV_zz/h, where V_zz is the largest principal value in size of the electric field gradient at the nucleus, with the atoms at rest and no spin. η is that tensor's asymmetry, from 0 to 1, and near 1 the sign of C_Q means little. Q is 2.85783 for ²H, −25.58 for ¹⁷O, 772 for ¹¹⁵In, 107 for ⁷¹Ga and 122 for ⁶⁷Zn, in mb (Pyykkö, Mol. Phys. 116, 1328, 2018), the last good to 8%. The cores are frozen, so their polarisation is left out. The atoms described are any H, any hydroxyl's O, the nearest metal to any H on metal and, where electrons are trapped, the nearby metal or pair of metals whose spheres gain most s electrons in r²SCAN. Beside an H, those must also match the metals that hold the electrons in our DFT code. If that leaves no O or no metal, the most changed one is added, which is that within 4 Å whose 1s level the defect moves most, up or down. In, Ga and Zn count as bonded to O within 2.65, 2.35 and 2.5 Å, and to H within 2.45, 2.2 and 2.25, and H to O within 1.3.", "film's_making": "The film is modelled by 7 cubic, periodic and stoichiometric cells of 180 atoms, with no surface and no hydrogen of their own. A learned potential cooled each from a melt, at 30 K/ps from 1,900 to 700 K, at no pressure. Most compositions were cooled more slowly, but those like this one then tend to crystallise. 5 more of this film's cells were dropped for beginning to crystallise. r²SCAN relaxed the cells to zero pressure, though a cube keeps a shear stress of about 1 GPa, and aged them: it put a vacancy (neutral, and +2) or a proton at each O, or a hydride beside each metal atom, relaxed, undid that and relaxed again, and kept any form that was over 0.04 eV lower with no O–O or metal–metal bond. A wider search can still find lower ones. A sputtered or ALD film isn't made so, and its structure may differ.", "known_errors": "Against PySCF's r²SCAN with all electrons in 11 small molecules, the gradients at In, Ga and Zn were on average 10 to 12% too small with the usual potentials, and 2 to 4% with semicore ones, which free the next s and p shells. With either they were about 4% too small at O, and 3% too large at H. In four cells of amorphous InGaZnO₄, semicore potentials raised In's by 10%, Ga's by 9% and Zn's by 4%. No value here is corrected for that. In five defects' cells with the usual potentials, a cutoff of 600 eV or four k-points moved an element's in r²SCAN by under 1% on average. No larger cell was tried, and no second code has repeated a film.", "lab_check": "Against seven measured couplings of Zn, Ga and O in crystalline oxides and hydroxides, r²SCAN's median miss was 20%, which misses our bar of 15%, LAK's 20% and HSE06's 18%. r²SCAN's were 20 to 26% too small at three Ga, 43% at the one Zn, and up to 17% too large at three O. With semicore potentials, which we tried afterwards, its median miss was 18%. We found none at In or H, or in a film.", "series": "Quadrupole couplings: added H atoms in amorphous In₂O₃", "cell": {"name": "cell 5, site 125", "atoms_with_no_defect": "In72 O108", "side_Å": 13.43, "film's_density_g/cm³": 6.77}, "charge": "−1", "hydrogen_is": "H on metal", "atoms_within_4_Å_of_the_defect_or_described_below,_by_their_numbers_in_this_cell,_xyz_in_Å": "H 180: 0.00 0.00 0.00; In 39: -1.47 0.66 1.02; In 61: 1.18 -1.26 0.97; O 74: -1.29 1.77 -1.23; O 125: -0.77 -1.50 1.94; O 90: 0.01 2.24 1.53; O 140: 2.51 -0.80 -0.65; In 24: 0.52 2.72 -0.61; O 77: 0.70 -2.90 -0.46; O 150: 1.71 -0.15 2.62; O 126: 2.44 2.20 -0.03; O 156: -3.12 -0.66 0.86; In 52: -0.58 -2.60 -2.03; O 111: -1.64 -1.07 -2.73; In 60: -1.35 0.95 -3.21; O 143: -1.43 0.88 3.26; O 104: -2.35 -3.00 -0.51; In 25: 3.53 0.93 -1.28; O 117: -3.15 2.13 0.84; In 30: 0.72 1.38 3.57", "about_this_form": ["This form came from a search for H on metal, which usually isn't the lowest at this charge: in r²SCAN a hydroxyl beside a metal–metal bond is often lower."], "nuclei": [{"nucleus": "²H of atom 180", "is": "an H on metal", "neighbours_(and_how_many_O_each_metal_has)": "In at 1.91 Å (6 O), In at 1.98 Å (5 O); nearest O at 2.51 and 2.57 Å", "C_Q_MHz": {"r²SCAN": 0.037, "LAK": 0.039, "HSE06": 0.038}, "η": {"r²SCAN": 0.64, "LAK": 0.63, "HSE06": 0.63}}, {"nucleus": "¹⁷O of atom 125", "is": "the most changed O within 4 Å", "neighbours_(and_how_many_O_each_metal_has)": "In at 2.10 Å (6 O), In at 2.15 Å (6 O), In at 2.18 Å (5 O), In at 2.45 Å (6 O)", "from_the_defect_Å": 2.57, "in_the_perfect_film": "In at 2.15 Å (5 O), In at 2.22 Å (6 O), In at 2.25 Å (6 O), In at 2.34 Å (6 O)", "moved_from_there_Å": 0.4, "in_the_perfect_film_in_r²SCAN": {"C_Q_MHz": -3.21, "η": 0.75}, "C_Q_MHz": {"r²SCAN": 3.23, "LAK": 3.05, "HSE06": 3.42}, "η": {"r²SCAN": 0.7, "LAK": 0.68, "HSE06": 0.71}}, {"nucleus": "¹¹⁵In of atom 39", "is": "the nearest metal to an H on metal", "neighbours": "O at 2.12, 2.23, 2.24, 2.25, 2.45 and 2.52 Å; H at 1.91 Å; nearest metal In at 3.22 Å", "from_the_defect_Å": 1.91, "in_the_perfect_film": "O at 2.11, 2.20, 2.20, 2.23, 2.25 and 2.35 Å; nearest metal In at 3.20 Å", "moved_from_there_Å": 0.13, "in_the_perfect_film_in_r²SCAN": {"C_Q_MHz": 202, "η": 0.76}, "C_Q_MHz": {"r²SCAN": 184, "LAK": 185, "HSE06": 194}, "η": {"r²SCAN": 0.76, "LAK": 0.74, "HSE06": 0.77}}], "other_atoms_within_4_Å": {"columns": "the atom (and its neighbours), its distance from the defect in Å, C_Q in MHz in the perfect film in r²SCAN, the same here in r²SCAN, LAK and HSE06, and η here in r²SCAN", "rows": ["In 61 (5 O and 1 H, was 5 O) 1.98 209 -136 -134 -143 0.68", "O 74 (In4) 2.51 -1.39 2.86 2.77 3.01 0.37", "O 90 (In4) 2.71 -3.40 2.75 2.55 2.91 0.99", "O 140 (In3) 2.72 4.76 5.27 4.79 5.62 0.53", "In 24 (6 O) 2.84 -208 -260 -257 -274 0.76", "O 77 (In4) 3.01 2.62 2.51 2.29 2.67 0.72", "O 150 (In3) 3.13 4.99 5.00 4.47 5.33 0.33", "O 126 (In3) 3.29 4.92 5.37 5.02 5.56 0.20", "O 156 (In4) 3.30 2.79 2.48 2.22 2.72 0.54", "In 52 (5 O) 3.35 -242 -254 -253 -268 0.56", "O 111 (In3) 3.36 5.81 5.81 5.36 6.10 0.43", "In 60 (5 O) 3.61 274 257 253 268 0.36", "O 143 (In4) 3.67 -1.20 -1.21 1.16 -1.30 0.91", "O 104 (In4) 3.84 1.89 1.71 1.58 1.85 0.10", "In 25 (5 O) 3.86 97 91 90 98 0.62", "O 117 (In4) 3.89 2.98 3.01 2.70 3.28 0.60", "In 30 (6 O) 3.90 -184 -191 -190 -200 0.02"]}, "run_times": ["r²SCAN ground state, with core levels and field gradients, in VASP, 2 runs (180 to 181 atoms): 774 to 911 s each on 16 vCPUs (AMD EPYC, Intel Xeon).", "LAK ground state, with core levels and field gradients, in VASP (181 atoms): 668 s on 16 vCPUs (Intel Xeon).", "HSE06 ground state, with core levels and field gradients, in VASP (181 atoms): 2,202 s on 16 vCPUs (Intel Xeon)."]}